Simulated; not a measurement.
{"formula": "Rb4Mn3F10", "space_group": "I4/mmm", "property": "magnetic ground state among collinear orders", "method": {"name": "r²SCAN+U (U = 1.7 eV on Mn)", "program": "dft", "known_error": "On oxides and halides with a U in our tests, it told rightly whether a magnet has a net moment or is an antiferromagnet in 158 of 184, missed measured ordered moments by 0.3 μB on average, and gave an order to 10 of 11 that really have none. Its competing phases and elements may have used any of our builds. Put on one zero, their energies agreed within 0.13 meV per atom in nine of ten, but about one magnetic run in fifty ended in another state."}, "notes": ["The moments are spins alone, and a site's is that within a sphere whose radius is about 0.4 of its atom's shortest bond.", "A label such as Mn1 counts that element's sites, in the structure's order.", "In our tests on five chlorides and bromides, the gap in r²SCAN with a U was up to 1.5 eV too narrow. We have tested no fluoride, whose gap may be several eV too narrow."], "caution": "Some of these results are doubtful; see the notes after them.", "values": {"magnetic_order": "antiferromagnetic", "kind_of_order_is_decided_in_this_method": true, "net_moment_μB_per_formula_unit": 0.0, "site_moments_μB": {"Mn1": [4.26, -4.26], "Mn2": [4.24, -4.24], "F3": [0.03, -0.03]}, "list_of_orders": [{"order": "the ground state's order (spins opposed in all of the Mn1–Mn1 pairs at 4.24 Å, all of the Mn2–Mn2 pairs at 4.24 Å, all of the Mn1–Mn2 pairs at 4.26 Å and half of the Mn2–Mn2 pairs at 7.50 Å)", "energy_meV_per_magnetic_atom": -26}, {"order": "spins opposed in all of the Mn1–Mn1 pairs at 4.24 Å, all of the Mn2–Mn2 pairs at 4.24 Å, none of the Mn1–Mn2 pairs at 4.26 Å and half of the Mn2–Mn2 pairs at 7.50 Å", "energy_meV_per_magnetic_atom": -20}, {"order": "spins opposed in half of the Mn1–Mn1 pairs at 4.24 Å, half of the Mn2–Mn2 pairs at 4.24 Å, all of the Mn1–Mn2 pairs at 4.26 Å and half of the Mn2–Mn2 pairs at 7.50 Å", "energy_meV_per_magnetic_atom": -16.5}, {"order": "parallel spins", "energy_meV_per_magnetic_atom": 0}]}, "structure": {"cell": {"a": 4.243, "c": 30.788}, "sites": [["Rb", "4e", 0, 0, 0.2969], ["Rb", "4e", 0, 0, 0.4315], ["Mn", "2a", 0, 0, 0], ["Mn", "4e", 0, 0, 0.1383], ["F", "4c", 0, 0.5, 0], ["F", "4e", 0, 0, 0.069], ["F", "4e", 0, 0, 0.2065], ["F", "8g", 0, 0.5, 0.1374]], "relaxed_in": "r²SCAN+U (U = 1.7 eV on Mn)", "starting_structure": "a calculated one from the Alexandria database"}, "ground_state": {"method": "r²SCAN+U", "program": "dft", "energy_above_hull_meV_per_atom": 0}, "notes_on_the_results": {"notes": ["By their coarse meshes of k-points, the list's energies can be several meV off.", "Spins are opposed in all of the Mn1–Mn1 pairs at 4.24 Å and in all of the Mn2–Mn2 pairs at 4.24 Å. The pairs that F bridges at over 140° are Mn–F–Mn at 4.25 Å (179 to 180°), all opposed.", "This is the lowest state found from nine collinear starts. The list's distances and energies, per Mn, are from rougher runs with fewer k-points, on the structure relaxed from parallel spins. With the full k-points, and relaxed only where that promised a gain, this state lies 26 meV per Mn below parallel spins. Relaxing this order promised next to no gain, so its structure is the one to which the parallel start relaxed. The list leaves out further states, from −10.5 up."]}}